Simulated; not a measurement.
{"stack_from_the_bottom_up": "Al3Sc(111) | 3 atomic planes of N-terminated TiN(111) | Al3Sc(111)", "subject": "The electrical resistance and the adhesion of a thin crystalline layer between two conductors, as at the floor of a via in a chip's wiring.", "series": ["Conductors on both sides of 3 atomic planes of N-terminated TiN(111) (what changes is the conductor, and with it the match of the lattices)", "Films of N-terminated TiN(111) between two crystals of Al3Sc(111) (what changes is the film's thickness)"], "method": {"structure": "Plane-wave PAW r²SCAN in our DFT code, at 0 K, with a smooth cutoff centred on 510 eV and no spin–orbit coupling. The slab has 52 atoms and 30 Å², with vacuum beyond it and a dipole correction. Its crystals share one plane lattice, at which each bulk was relaxed along the normal. Each lead's outer planes keep that bulk's spacing, and the upper ones move as one block. The rest was relaxed with 28 k-points in the plane and 0.2 eV of Gaussian smearing, without spin.", "search": "The learned potentials PET-MAD-XS and PET-MAD proposed forms, in 360 relaxations and short anneals. Those varied each crystal's translation and twin, and the number of each lead's atoms at its face (by whole formula units), which come from or go to its bulk. 2 of 2 independent searches ended within 0.01 J/m² of PET-MAD's lowest. r²SCAN relaxed 4 forms, and the lowest that kept both leads' crystals whole is given. The faces, their terminations and orientation, and the repeat were chosen, and not searched. The interfaces were kept sharp, so mixing and reaction weren't tried.", "resistance": "Landauer transmission at zero bias between two semi-infinite perfect crystals, from plane-wave PAW DFT in our DFT code, in r²SCAN, PBEsol and LAK (the meta-GGA of Lebeda, Aschebrock and Kümmel), all on one structure. The junction's potential comes from a slab of 84 atoms, with about 15 Å or more of each crystal, k-points that span 38 Å or more, a Gaussian smearing of 0.1 eV and no search for lower electronic states. Each crystal's potential comes from a bulk run of its own. The plane waves fade out smoothly around 510 eV in r²SCAN, 480 eV in PBEsol and 570 eV in LAK. The conductance per area, G, is averaged over the electrons' energies at 300 K, with the atoms at rest, and is summed over 1,348 inequivalent k-points in r²SCAN, which the program refined. With G₁ and G₂ the perfect crystals' ballistic conductances, the specific resistance is 1/G − (1/G₁ + 1/G₂)/2, a formula that takes the arriving electrons' directions to be randomised. 1 fΩ m² is 10⁻¹⁵ Ω m².", "adhesion": "The work of adhesion parts two materials. A bare lead is left with a perfect, pure face, for which any atoms come from or go to its bulk, and a film stays on its other side. The stack has the same layers from both ends, so only its upper side was parted. Each half keeps the stack's plane lattice, and was shaken and relaxed by r²SCAN, with no search for reconstructions. The energies are single points with 52 k-points and 0.15 eV of smearing, extrapolated to none, each with a search for lower electronic states, which tries other magnetic orders in r²SCAN only. PBEsol and RPBE use r²SCAN's structures, scaled evenly to their own mean volume of the two leads."}, "checks_and_errors": {"resistance": "This method missed its lab check. On sharp joins of 27 pairs of elemental metals, the main method differed from the resistances measured in cold, mostly sputtered multilayers by a factor of 1.8 on average, with 16 too high, and several off by over threefold. A magnet counted by a quarter of the sum of its two spins' resistances. Without the 4 pairs that mix most in those samples the mean factor was 1.6. Where two pairs' measurements differ by over 75%, it ordered them rightly 83% of the time. Through a layer of h-BN it was many orders of magnitude under the one measurement, whose transferred sheet may not have been in clean contact. We found no usable measurement for a conducting liner, a residue or a compound's join. As a second code, SIESTA with TBtrans repeated 88 of our smaller junctions in PBEsol, on the same structures and by the same formula. Of those, 53 had a liner or residue, and 81 were drawn at random. It gave no result on 2 more. It hadn't finished 2 more. Our DFT code's whole resistance differed from SIESTA's by a median 1.9%, and by at most 17%.", "adhesion": "Works of adhesion missed our lab check, on 12 similar pairs, nearly all with Cu. Clean cells at 0 K differed from the measurements, most of which were made hot, by 99% of their size on average (10 too high).", "our_tests_of_these_stacks": "In 12 stacks, longer leads with refined k-points moved the resistance by under 4%, but by 9% through graphene. In eight, denser k-points moved the work by under 1%. Relaxing 4 Å more of each lead moved the work by up to 3%, and the resistance by up to 4% in six joins and by 5, 9 and 21% through three crystalline films. In 11 such stacks drawn at random, a search of twice the effort from another seed found a form over 0.01 J/m² lower once, by 0.08 J/m². The match matters more: Mo(001) | TiN(001) | Mo(001) had about three times the resistance and twice the adhesion with Mo[100] along TiN[110], atom for atom, as with their cube axes aligned, at 8:9 cells. ", "limits": "The film has no vacancies or grain boundaries, and its atoms are at rest, so it lacks a real film's own resistivity, and its resistance needn't rise with its thickness. A real liner is often amorphous, off its formula or oxidised. A small repeat has no widely spaced misfit dislocations, and fixes the crystals' orientation and strain."}, "layers_in_r²SCAN": {"lower Al3Sc": {"crystal": "L12", "surface_cells": 1, "principal_strains_in_the_plane_percent": [1.2, 1.2], "strain_along_the_normal_percent": -0.5}, "TiN": {"crystal": "rock salt", "surface_cells": 4, "principal_strains_in_the_plane_percent": [-2.3, -2.3], "height_from_its_lowest_atom_to_its_highest_A": 2.83, "mean_and_largest_distance_of_an_atom_from_its_crystal's_site_A": [0.07, 0.17], "least_angle_between_its_closest_rows_of_metal_atoms_and_those_of_the_crystal_below_deg": 0}, "upper Al3Sc": {"crystal": "L12", "surface_cells": 1, "principal_strains_in_the_plane_percent": [1.2, 1.2], "strain_along_the_normal_percent": -0.5, "least_angle_between_its_closest_rows_of_metal_atoms_and_those_of_the_crystal_below_deg": 0, "orientation": "the lower lead's"}, "atoms_added_to_the_lower_and_the_upper_lead's_perfect_face": [0, 0]}, "resistance": {"by_method": {"r²SCAN": {"specific_resistance_fOhm_m2": 4.6, "conductance_per_fOhm_m2": 0.155, "perfect_crystal's_ballistic_conductance_per_fOhm_m2": 0.54, "percent_of_channels_reflected": 71.3, "program's_estimate_of_the_k_sum's_error_in_the_conductance_percent": 0.9}, "PBEsol": {"specific_resistance_fOhm_m2": 4.24, "conductance_per_fOhm_m2": 0.1645, "perfect_crystal's_ballistic_conductance_per_fOhm_m2": 0.545, "percent_of_channels_reflected": 69.8, "program's_estimate_of_the_k_sum's_error_in_the_conductance_percent": 0.9}, "LAK": {"specific_resistance_fOhm_m2": 4.73, "conductance_per_fOhm_m2": 0.1518, "perfect_crystal's_ballistic_conductance_per_fOhm_m2": 0.539, "percent_of_channels_reflected": 71.8, "program's_estimate_of_the_k_sum's_error_in_the_conductance_percent": 1.0}}, "range_across_methods_as_percent_of_their_mean": 10.8, "what_it_adds_to_a_via_of_10_by_10_nm_in_r²SCAN_ohm": 46.0}, "adhesion": {"TiN | upper Al3Sc": {"work_of_adhesion_J_m2": {"r²SCAN": 3.82, "PBEsol": 4.44, "RPBE": 2.95}, "work_functions_of_the_parted_faces_in_r²SCAN_eV": {"lower half": 6.91, "upper half": 4.31}}}, "with_copper_for_comparison": {"Cu(111) | 3 atomic planes of N-terminated TiN(111) | Cu(111)": {"specific_resistance_fOhm_m2": {"r²SCAN": 2.14, "PBEsol": 1.83, "LAK": 2.37}, "work_of_adhesion_J_m2": {"r²SCAN": 3.61, "PBEsol": 3.61, "RPBE": 2.35}}}, "bonds_and_charges_in_r²SCAN": {"lower Al3Sc | TiN": {"spacing_of_the_two_first_layers_A": 1.15, "their_ranges_of_heights_A": [0.18, 0.16], "pairs_of_the_two_materials": {"Al-N": {"shortest_A": 1.99, "within_2.3_A": {"per_nm2": 30.4, "mean_A": 2.0}}, "Al-Ti": {"shortest_A": 2.92, "within_3.19_A": {"per_nm2": 30.4, "mean_A": 2.95}}, "Sc-N": {"shortest_A": 2.18, "within_2.59_A": {"per_nm2": 10.1, "mean_A": 2.18}}, "Sc-Ti": {"shortest_A": 3.04, "within_3.48_A": {"per_nm2": 10.1, "mean_A": 3.06}}}, "atoms_at_the_interface": {"lower Al3Sc": {"Al": {"atoms": 3}, "Sc": {"atoms": 1}}, "TiN": {"N": {"atoms": 4}}}}, "TiN | upper Al3Sc": {"spacing_of_the_two_first_layers_A": 1.15, "their_ranges_of_heights_A": [0.16, 0.18], "pairs_of_the_two_materials": {"N-Al": {"shortest_A": 1.99, "within_2.3_A": {"per_nm2": 30.4, "mean_A": 2.0}}, "N-Sc": {"shortest_A": 2.18, "within_2.59_A": {"per_nm2": 10.1, "mean_A": 2.18}}, "Ti-Al": {"shortest_A": 2.92, "within_3.19_A": {"per_nm2": 30.4, "mean_A": 2.95}}, "Ti-Sc": {"shortest_A": 3.04, "within_3.48_A": {"per_nm2": 10.1, "mean_A": 3.06}}}, "atoms_at_the_interface": {"TiN": {"N": {"atoms": 4}}, "upper Al3Sc": {"Sc": {"atoms": 1}, "Al": {"atoms": 3}}}}, "the leads' deeper relaxed planes": {"lower Al3Sc": {"Al": {"atoms": 6}, "Sc": {"atoms": 2}}, "upper Al3Sc": {"Sc": {"atoms": 2}, "Al": {"atoms": 6}}}}, "structure": {"about": "The relaxed slab. Its first 8 atoms and its next 8 are perfect crystal, which the lower and the upper lead continue.", "cell_A": [[5.848, 0.0, 0.0], [-2.924, 5.0645, 0.0], [0.0, 0.0, 38.0]], "atoms_A": [["Al", 1.462, 4.22, 8.849], ["Al", 0.0, 1.688, 8.849], ["Al", -1.462, 4.22, 8.849], ["Sc", 2.924, 1.688, 8.849], ["Al", 1.462, 0.844, 6.5], ["Al", 2.924, 3.376, 6.5], ["Al", 4.386, 0.844, 6.5], ["Sc", 0.0, 3.376, 6.5], ["Sc", 2.918, 0.004, 28.004], ["Al", -1.468, 2.537, 28.004], ["Al", -0.006, 0.004, 28.004], ["Al", 1.456, 2.537, 28.004], ["Sc", 2.918, 3.381, 30.353], ["Al", 1.456, 0.848, 30.353], ["Al", -0.006, 3.381, 30.353], ["Al", 4.38, 0.848, 30.353], ["Al", 1.412, 4.195, 16.018], ["Al", -0.002, 1.738, 16.027], ["Al", -1.418, 4.196, 16.018], ["Sc", 2.92, 1.683, 15.846], ["Al", 1.443, 0.838, 13.578], ["Al", 2.922, 3.393, 13.578], ["Al", 4.4, 0.838, 13.579], ["Sc", -0.003, 3.379, 13.587], ["Al", -1.463, 2.532, 11.209], ["Al", 2.922, 0.0, 11.209], ["Al", 1.459, 2.532, 11.209], ["Sc", -0.002, 0.0, 11.236], ["N", -0.003, 5.022, 17.175], ["N", -0.003, 0.004, 17.014], ["N", -1.42, 2.552, 17.153], ["N", 1.414, 2.552, 17.155], ["Ti", 1.479, 0.846, 18.427], ["Ti", 4.363, 0.846, 18.426], ["Ti", 2.921, 3.369, 18.38], ["Ti", -0.003, 3.388, 18.473], ["N", -1.51, 4.205, 19.7], ["N", 1.504, 4.205, 19.699], ["N", 2.921, 1.735, 19.679], ["N", -0.003, 1.689, 19.839], ["Sc", 2.921, 0.009, 21.007], ["Al", 4.336, 2.561, 20.836], ["Al", 2.92, 5.019, 20.827], ["Al", 1.506, 2.562, 20.835], ["Sc", 2.921, 3.378, 23.266], ["Al", 1.442, 0.855, 23.275], ["Al", -0.004, 3.364, 23.275], ["Al", 4.399, 0.855, 23.275], ["Sc", -0.004, 1.692, 25.618], ["Al", 1.459, 4.225, 25.644], ["Al", 2.92, 1.693, 25.645], ["Al", -1.467, 4.225, 25.644]]}, "run_times": ["r²SCAN relaxation of a bulk crystal, in our DFT code (4 atoms): 11 s on 16 vCPUs (AMD EPYC).", "r²SCAN relaxation of a bulk crystal, in our DFT code (2 atoms): 5 s on 8 vCPUs (AMD EPYC).", "r²SCAN relaxation of the bulk crystals on their common plane lattice, in our DFT code (4 atoms): 49 s on 16 vCPUs (AMD EPYC).", "search for the stack's forms with the learned potentials PET-MAD-XS and PET-MAD, 2 runs (52 atoms): 162 to 183 s each on 16 vCPUs (Intel Xeon).", "r²SCAN relaxation of the stack, in our DFT code, 4 runs (52 atoms): 97 to 271 s each on 16 vCPUs (AMD EPYC, Intel Xeon).", "r²SCAN single point, in our DFT code, 3 runs (20 to 52 atoms): 194 to 620 s each on 16 vCPUs (Intel Xeon).", "r²SCAN relaxation of one of the parted halves, in our DFT code, 2 runs (20 to 32 atoms): 19 to 153 s each on 16 vCPUs (AMD EPYC, Intel Xeon).", "PBEsol relaxation of a bulk crystal, in our DFT code (4 atoms): 15 s on 16 vCPUs (AMD EPYC).", "PBEsol single point, in our DFT code, 3 runs (20 to 52 atoms): 58 to 159 s each on 16 vCPUs (AMD EPYC).", "RPBE relaxation of a bulk crystal, in our DFT code (4 atoms): 18 s on 16 vCPUs (AMD EPYC).", "RPBE single point, in our DFT code, 3 runs (20 to 52 atoms): 184 to 264 s each on 16 vCPUs (Intel Xeon).", "r²SCAN transmission in our DFT code (84 atoms): 200 s on 32 vCPUs (Intel Xeon).", "r²SCAN transmission in our DFT code (84 atoms): 64 s on one H100.", "PBEsol transmission in our DFT code (84 atoms): 150 s on 32 vCPUs (AMD EPYC).", "PBEsol transmission in our DFT code (84 atoms): 73 s on one H100.", "LAK transmission in our DFT code (84 atoms): 411 s on 32 vCPUs (Intel Xeon).", "LAK transmission in our DFT code (84 atoms): 73 s on one H100."]}